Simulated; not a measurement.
{"material": "amorphous SiO₂/largely crystalline HfO₂ with an oxide layer of 75% Al and 25% Ge", "family": "dipole layers between amorphous silica and largely crystalline hafnia", "design": {"dopant": "Ge", "codopant": "Al", "share": 75}, "added_cations_1e14_per_cm2": {"Al": 5.44, "Ge": 1.81}, "method": "Learned potentials made this structure. NEP89 quenched the two films, and PET-MAD relaxed them, and then, with every mass set to 25 u, melted the middle of the stack at 5000 K, held it at 3200 K for 4.5 ps, cooled it to 1400 K in 9 ps and then to 100 K, and relaxed it. r²SCAN at 500 eV (PAW, Γ point, dipole correction) then relaxed it for up to 12 steps, towards 0.12 eV/Å. Atoms tagged 0 stayed where the potentials put them, and those tagged 2 moved as one body. The undoped stacks' and crystalline oxides' values were calculated beforehand in the DFT code, with the same PAW files. A threshold shift is the vacuum step of a blank, which is the same stack with a layer of HfO₂, less this stack's.", "check_against_measurements": "This method missed its check: for six elements, differences between mean shifts were 0.32 V off, where 0.25 was allowed and predicting no change gives 0.44. That supports a large change's direction, and not its size. The other quantities are unchecked. Measured with Al alone, in other stacks: +40 mV for each 10¹⁴/cm² (Suarez-Segovia et al., IEEE Electron Device Letters), and +0.12 V for 0.56 nm of its oxide (Zheng et al., IEEE Transactions on Electron Devices, 2022). No measured shift was compared for Ge.", "limits": "There is no silicon channel, gate metal or fixed charge, and the layer was put at the interface by hand. The potentials have no explicit long-range electrostatics. PET-MAD's energies favour large dipoles more than r²SCAN's do, so it probably exaggerates differences between layers. The slab's free faces can set its gap. The melt's height is fixed by an assumed volume for each oxide, which the added thickness mostly repeats.", "note": "This is one small glass. Its step scatters from glass to glass by 0.6 to 1.2 V, depending on the layer, so only the mean of many is a prediction. A state's shares are as the DFT code divides it among the atoms, and another division would give other shares.", "zero_of_the_shifts": "The blank only adds HfO₂ to HfO₂, which should shift nothing, yet its vacuum step lies 0.26 ± 0.05 V from that of the stack with no layer, for an unknown cause. So the zero of these shifts is unsure by about that much, and those from the blank were mostly more negative than the measured ones.", "threshold_shift_of_all_cells_V": {"mean": 0.224, "standard_error": 0.083, "cells": 125, "mean_from_the_stack_with_no_layer": 0.476}, "r2SCAN": {"vacuum_step_hafnia_less_silica_eV": -1.518, "slab_gap_eV": 4.447, "highest_filled_state_shares": {"Si": 0.0, "O": 0.94, "Hf": 0.05, "Ge": 0.0, "Al": 0.0}, "lowest_empty_state_shares": {"Si": 0.03, "O": 0.48, "Hf": 0.42, "Ge": 0.04, "Al": 0.03}, "threshold_shift_V": -0.266, "largest_force_left_eV_per_angstrom": 0.076, "dopants": {"Al": {"effective_coordination_number": 4.44, "oxygen_bond_angstrom": 1.831, "share_of_its_oxygens_on_Si": 0.17, "share_of_its_oxygens_on_Hf": 0.87}, "Ge": {"effective_coordination_number": 3.97, "oxygen_bond_angstrom": 1.767, "share_of_its_oxygens_on_Si": 0.62, "share_of_its_oxygens_on_Hf": 0.38}}, "Si_O_Si_bridges": 41, "oxygens_on_one_Si": 14, "O_O_bonds": 0}, "structure_from_the_learned_potentials": {"cell_angstrom": [10.5, 10.5, 29.0], "elements": "Si Si Si O O Si O Si O O O O O Si O Si O Si O O O Si O O Si O O O O O Si Si Si O Si Si O Si O O O O Si O Si O O O O O Si Si O O O Si Si O O O Si O O Si O O O O O O O O O O Hf O Hf Hf Hf O O Hf O O O O O O Hf Hf O Hf Hf O O Hf Hf O O Hf Hf Hf O O O Hf O Hf O Hf Hf O O O O O Hf O O Hf O O O O O O O O O O Hf O O O O O Hf O O Hf O O O Hf O Ge O Al Al O Al Ge O O Al Al O O O O Al O O O O", "tags": "011111111000010101011101111100100011001111100111110000000001000010010111211122221121122112212122121221212111221211121122111121211211222121222221111111111111111111111", "positions_angstrom": [[6.223, 4.49, 6.702], [6.068, 4.568, 9.736], [8.243, 2.961, 11.093], [4.625, 3.073, 12.622], [8.537, 0.139, 16.334], [2.027, 4.67, 10.777], [0.742, 4.858, 9.833], [9.143, 9.078, 13.097], [8.502, 7.6, 12.806], [4.187, 0.811, 6.052], [7.568, 8.087, 6.153], [6.368, 3.982, 8.23], [7.666, 4.291, 5.954], [4.169, 0.035, 14.033], [9.73, 7.758, 7.634], [4.083, 2.703, 11.146], [4.166, 2.169, 8.246], [8.392, 3.49, 14.135], [9.373, 4.705, 7.889], [8.804, 3.192, 12.59], [2.506, 3.13, 10.979], [9.49, 1.539, 16.336], [4.89, 8.663, 6.507], [1.498, 7.808, 11.36], [6.751, 0.206, 11.986], [5.556, 6.109, 10.041], [7.913, 10.155, 12.956], [6.512, 9.609, 10.766], [3.679, 10.112, 8.345], [10.27, 10.38, 7.362], [6.918, 9.459, 9.185], [9.988, 9.17, 8.376], [6.169, 7.696, 6.962], [6.127, 0.39, 8.527], [4.097, 6.722, 10.43], [2.263, 6.871, 12.45], [9.416, 6.224, 5.605], [9.2, 7.764, 6.1], [9.433, 3.012, 9.974], [3.875, 6.858, 12.061], [2.782, 9.879, 13.386], [3.068, 5.576, 9.944], [2.039, 8.859, 10.22], [8.571, 9.499, 9.053], [10.389, 3.931, 8.901], [5.412, 0.27, 12.996], [7.308, 4.252, 10.717], [9.767, 9.003, 14.568], [3.501, 8.137, 9.836], [7.284, 1.597, 11.253], [9.216, 4.729, 6.258], [3.746, 9.859, 6.725], [6.428, 7.874, 8.586], [5.076, 3.48, 6.097], [2.205, 9.547, 6.184], [0.645, 10.102, 6.029], [0.906, 2.618, 6.359], [0.977, 9.071, 8.996], [0.717, 1.18, 5.557], [4.85, 3.674, 10.175], [3.995, 2.358, 6.626], [5.842, 6.102, 6.664], [2.51, 2.918, 6.233], [4.596, 0.791, 9.008], [4.39, 1.181, 10.583], [0.59, 2.769, 7.979], [10.373, 3.712, 5.682], [3.087, 8.632, 18.034], [10.183, 8.895, 5.334], [3.69, 1.343, 14.9], [2.088, 10.35, 10.907], [2.437, 5.894, 17.912], [9.854, 4.643, 21.844], [0.952, 8.408, 19.237], [5.745, 6.829, 16.266], [1.295, 1.642, 13.381], [1.105, 0.508, 22.137], [6.354, 8.416, 23.234], [2.85, 3.17, 23.236], [6.354, 9.89, 21.845], [8.713, 3.448, 19.993], [9.958, 1.936, 19.565], [6.353, 1.918, 21.652], [1.173, 0.779, 20.079], [8.011, 8.511, 19.742], [4.602, 1.873, 23.609], [1.104, 1.878, 23.609], [8.014, 0.885, 20.001], [8.169, 4.393, 18.49], [9.854, 3.172, 23.237], [2.855, 9.893, 21.851], [9.802, 7.188, 19.374], [6.351, 3.168, 23.236], [6.338, 3.361, 18.871], [1.104, 7.126, 23.61], [9.857, 8.421, 23.238], [4.615, 9.891, 18.514], [2.854, 1.92, 21.651], [6.032, 5.906, 14.315], [4.603, 0.506, 22.136], [4.601, 5.755, 22.13], [8.108, 10.015, 18.416], [6.357, 7.166, 21.647], [4.668, 5.922, 19.754], [8.1, 1.873, 23.608], [1.345, 9.89, 17.821], [5.943, 8.378, 17.69], [2.768, 2.05, 19.556], [8.105, 7.123, 23.603], [1.103, 5.76, 22.134], [6.34, 7.299, 19.534], [1.1, 4.32, 23.663], [8.054, 5.984, 19.956], [9.912, 5.495, 18.106], [1.987, 7.333, 13.95], [4.602, 4.314, 23.658], [1.965, 2.382, 15.127], [1.068, 5.986, 19.999], [9.86, 1.922, 21.653], [2.854, 8.419, 23.236], [3.684, 3.544, 18.814], [7.51, 7.624, 15.466], [9.236, 8.337, 17.564], [9.985, 0.212, 18.428], [8.102, 4.316, 23.659], [1.578, 3.98, 16.588], [9.856, 9.893, 21.85], [9.043, 2.53, 17.601], [1.022, 3.204, 19.183], [6.353, 4.64, 21.844], [2.751, 7.214, 19.445], [1.606, 9.132, 16.016], [4.605, 7.121, 23.603], [2.852, 7.17, 21.65], [9.864, 7.172, 21.65], [4.647, 0.963, 20.007], [8.102, 5.755, 22.132], [4.709, 8.559, 19.974], [2.85, 4.642, 21.848], [8.103, 0.505, 22.136], [4.606, 9.563, 23.661], [8.102, 9.565, 23.662], [1.106, 9.568, 23.666], [5.139, 4.062, 14.243], [9.326, 2.488, 15.022], [2.842, 8.299, 15.148], [6.326, 0.514, 18.23], [6.352, 1.74, 19.692], [8.802, 8.804, 15.932], [10.365, 9.784, 12.24], [7.791, 6.541, 14.02], [1.388, 0.116, 12.511], [6.838, 3.12, 14.508], [0.63, 1.244, 16.328], [5.048, 4.554, 18.475], [1.078, 4.728, 18.246], [3.683, 6.873, 15.842], [2.941, 0.66, 18.04], [3.183, 4.086, 14.781], [8.63, 5.062, 14.408], [2.999, 5.136, 16.325], [1.743, 5.342, 12.228], [4.794, 4.84, 16.644], [6.585, 5.87, 17.911], [4.412, 9.233, 15.053]]}, "structure_after_r2SCAN": {"cell_angstrom": [10.5, 10.5, 29.0], "elements": "Si Si Si O O Si O Si O O O O O Si O Si O Si O O O Si O O Si O O O O O Si Si Si O Si Si O Si O O O O Si O Si O O O O O Si Si O O O Si Si O O O Si O O Si O O O O O O O O O O Hf O Hf Hf Hf O O Hf O O O O O O Hf Hf O Hf Hf O O Hf Hf O O Hf Hf Hf O O O Hf O Hf O Hf Hf O O O O O Hf O O Hf O O O O O O O O O O Hf O O O O O Hf O O Hf O O O Hf O Ge O Al Al O Al Ge O O Al Al O O O O Al O O O O", "tags": "011111111000010101011101111100100011001111100111110000000001000010010111211122221121122112212122121221212111221211121122111121211211222121222221111111111111111111111", "positions_angstrom": [[6.223, 4.49, 6.702], [6.14, 4.52, 9.747], [8.325, 2.867, 11.043], [4.874, 2.928, 12.611], [9.047, -0.077, 16.161], [2.103, 4.593, 10.769], [0.781, 4.776, 9.874], [9.409, 8.964, 12.893], [8.836, 7.459, 12.588], [4.187, 0.811, 6.052], [7.568, 8.087, 6.153], [6.368, 3.982, 8.23], [7.666, 4.291, 5.954], [4.373, -0.065, 13.964], [9.73, 7.758, 7.634], [4.203, 2.65, 11.177], [4.166, 2.169, 8.246], [8.745, 3.341, 14.043], [9.373, 4.705, 7.889], [9.028, 3.06, 12.478], [2.622, 3.08, 11.043], [9.947, 1.346, 16.153], [4.89, 8.663, 6.507], [1.609, 7.774, 11.351], [6.923, 0.09, 11.948], [5.633, 6.06, 9.977], [8.111, 9.97, 12.848], [6.554, 9.536, 10.742], [3.679, 10.112, 8.345], [10.27, 10.38, 7.362], [6.92, 9.455, 9.158], [9.988, 9.17, 8.376], [6.169, 7.696, 6.962], [6.127, 0.39, 8.527], [4.157, 6.64, 10.325], [2.405, 6.815, 12.401], [9.416, 6.224, 5.605], [9.2, 7.764, 6.1], [9.442, 2.954, 9.882], [3.991, 6.812, 11.952], [2.996, 9.802, 13.306], [3.13, 5.471, 9.889], [2.11, 8.783, 10.142], [8.571, 9.499, 9.053], [10.389, 3.931, 8.901], [5.629, 0.182, 12.97], [7.366, 4.168, 10.745], [10.158, 8.84, 14.307], [3.515, 8.009, 9.682], [7.417, 1.49, 11.223], [9.216, 4.729, 6.258], [3.746, 9.859, 6.725], [6.428, 7.874, 8.586], [5.076, 3.48, 6.097], [2.205, 9.547, 6.184], [0.645, 10.102, 6.029], [0.906, 2.618, 6.359], [0.977, 9.071, 8.996], [0.717, 1.18, 5.557], [4.921, 3.642, 10.197], [3.995, 2.358, 6.626], [5.842, 6.102, 6.664], [2.51, 2.918, 6.233], [4.596, 0.791, 9.008], [4.468, 1.146, 10.587], [0.59, 2.769, 7.979], [10.373, 3.712, 5.682], [3.582, 8.445, 17.884], [10.183, 8.895, 5.334], [3.962, 1.265, 14.826], [2.302, 10.259, 10.808], [2.959, 5.721, 17.742], [10.403, 4.408, 21.63], [1.461, 8.173, 19.115], [6.219, 6.633, 16.072], [1.58, 1.574, 13.236], [1.654, 0.274, 21.923], [6.903, 8.182, 23.02], [3.399, 2.935, 23.022], [6.903, 9.656, 21.631], [9.223, 3.232, 19.808], [10.479, 1.734, 19.369], [6.902, 1.683, 21.438], [1.73, 0.529, 19.834], [8.522, 8.287, 19.55], [5.151, 1.639, 23.395], [1.653, 1.644, 23.395], [8.532, 0.666, 19.798], [8.68, 4.164, 18.3], [10.402, 2.937, 23.023], [3.404, 9.658, 21.637], [10.299, 6.972, 19.161], [6.9, 2.934, 23.022], [6.852, 3.135, 18.662], [1.653, 6.892, 23.396], [10.406, 8.186, 23.024], [5.137, 9.687, 18.304], [3.403, 1.686, 21.437], [6.46, 5.735, 14.118], [5.152, 0.272, 21.922], [5.15, 5.52, 21.916], [8.607, 9.789, 18.225], [6.906, 6.932, 21.433], [5.202, 5.695, 19.544], [8.648, 1.639, 23.394], [1.842, 9.724, 17.776], [6.437, 8.151, 17.483], [3.316, 1.853, 19.346], [8.654, 6.889, 23.389], [1.652, 5.525, 21.92], [6.856, 7.074, 19.328], [1.649, 4.086, 23.449], [8.564, 5.76, 19.74], [10.422, 5.277, 17.937], [2.256, 7.208, 13.937], [5.151, 4.08, 23.444], [2.285, 2.337, 14.954], [1.606, 5.725, 19.789], [10.409, 1.688, 21.439], [3.403, 8.184, 23.022], [4.204, 3.349, 18.592], [7.971, 7.438, 15.281], [9.718, 8.088, 17.366], [10.469, -0.025, 18.281], [8.651, 4.081, 23.445], [2.013, 3.828, 16.49], [10.405, 9.658, 21.636], [9.516, 2.309, 17.437], [1.55, 2.985, 19.033], [6.902, 4.406, 21.63], [3.282, 7.014, 19.265], [1.913, 8.88, 15.996], [5.154, 6.887, 23.389], [3.401, 6.935, 21.436], [10.413, 6.938, 21.436], [5.189, 0.747, 19.803], [8.651, 5.52, 21.918], [5.258, 8.356, 19.775], [3.399, 4.408, 21.634], [8.652, 0.27, 21.922], [5.155, 9.329, 23.447], [8.651, 9.33, 23.448], [1.655, 9.334, 23.452], [5.507, 3.924, 14.195], [9.735, 2.327, 14.867], [3.181, 8.117, 15.111], [6.851, 0.3, 18.025], [6.885, 1.522, 19.483], [9.314, 8.582, 15.736], [10.539, 9.825, 12.05], [8.206, 6.372, 13.818], [1.614, 0.039, 12.401], [7.211, 2.978, 14.481], [1.076, 1.098, 16.17], [5.575, 4.337, 18.241], [1.601, 4.557, 18.158], [4.145, 6.71, 15.679], [3.484, 0.468, 17.845], [3.502, 4.038, 14.586], [9.041, 4.909, 14.297], [3.415, 4.981, 16.15], [1.837, 5.305, 12.202], [5.239, 4.61, 16.392], [7.055, 5.616, 17.686], [4.656, 9.158, 14.989]]}, "run_times": ["melt and quench of 2 cells with the learned potential PET-MAD, 64 runs (165 atoms): 2,256 to 6,742 s each on 4 vCPUs (AMD EPYC, Intel Xeon).", "r²SCAN relaxation, 128 runs (165 atoms): 96 to 715 s each on 16 vCPUs (AMD EPYC, Intel Xeon).", "HSE06 single point, 4 runs (165 atoms): 383 to 537 s each on 16 vCPUs (AMD EPYC)."]}